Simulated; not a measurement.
{"formula": "CsSbH2Cl8", "space_group": "P-1", "property": "point defect", "of": {"defect": "Mo on Sb's site"}, "method": {"name": "r²SCAN+rVV10 supercell at one k-point, searched from several starting structures in PBEsol, corrected for its size, and set against HSE06's band edges", "program": "VASP 6.6.1, with our DFT code for the band edges and the permittivity, and pydefect 0.10.1 for the correction"}, "notes": ["Charges from +1 to −3 were calculated, in a supercell of 48 atoms whose images lie 10.8 Å apart. There, at one mean-value k-point, away from Γ, VASP relaxed 22 defect structures with PBEsol, and then, with r²SCAN+rVV10, the best at each charge that the defect held. A relaxation stops, often at its first step in the second functional, once it is predicted to gain under 4 meV more in the first or 8 meV in the second, and that gain is counted. One that runs out of steps may have up to 50 meV left. The size correction (after Kumagai and Oba) uses a static permittivity of 4.1 to 5.5 by axis.", "Where Mo has a partly filled d or f shell, its levels are less sure, since r²SCAN misplaces such a shell.", "The remaining notes are on the crystal's structure and ground state.", "The gap of a halide in r²SCAN+rVV10 is typically 25 to 35% too narrow, by our tests."], "caution": "Some of these results are doubtful; see the notes after them.", "structure": {"cell": {"a": 6.291, "b": 6.366, "c": 8.009, "alpha": 75.46, "beta": 82.4, "gamma": 81.78}, "sites": [["Cs", "1a", 0, 0, 0], ["Sb", "1g", 0, 0.5, 0.5], ["H", "2i", 0.3918, 0.1917, 0.2722], ["Cl", "2i", 0.1089, 0.5453, 0.7629], ["Cl", "2i", 0.2154, 0.1492, 0.5417], ["Cl", "2i", 0.3016, 0.6706, 0.3413], ["Cl", "2i", 0.4527, 0.2182, 0.1073]], "relaxed_in": "r²SCAN+rVV10", "starting_structure": "a calculated one from the Alexandria database"}, "values": {"host_band_gap_eV": 3.4, "stable_charges": [1, 0, -1], "transition_levels": [{"charges": "+1/0", "above_valence_band_eV": 1.29, "below_conduction_band_eV": 2.11}, {"charges": "0/-1", "above_valence_band_eV": 2.91, "below_conduction_band_eV": 0.49}], "formation_energy_with_fermi_level_at_valence_band_top_eV": {"+1": -1.31, "0": -0.02, "-1": 2.88, "-2": 6.86, "-3": 10.37}, "formation_energy_with_fermi_level_in_mid_gap_eV": -0.02, "growth_for_these_energies": {"chemical_potentials_from_elements_at_0_K_eV": {"Mo": -3.84, "Sb": -3.12}, "in_equilibrium_with": ["the phases into which the crystal would decompose, in its place", "H₂ gas at 1000 K and 1 bar", "solid HCl from the Materials Project", "solid CsSbCl₆ from the Materials Project", "solid CsMoCl₆ (structure by analogy)"]}, "unpaired_electrons": {"+1": 0, "0": 1, "-1": 2}, "capture_of_a_carrier": {"charge_before": 1, "captures": "electron", "zero_phonon_line_eV": 2.11, "relaxation_energy_eV": 0.43, "mean_phonon_energy_meV": 57, "huang_rhys_factor": 7.5, "classical_barrier_to_nonradiative_capture_eV": 1.64, "emission_peak_if_radiative_eV": 1.68, "emission_width_at_300_K_eV": 0.41}}, "ground_state": {"method": "r²SCAN+rVV10", "program": "our DFT code", "energy_above_hull_meV_per_atom": 10, "magnetic_order": "none"}, "notes_on_the_results": {"notes": ["Aligned by the mean electrostatic potential, HSE06's valence-band top lies 0.62 eV below r²SCAN+rVV10's, and its conduction-band bottom 0.31 eV above r²SCAN+rVV10's, whose gap is 2.46 eV with the supercell's settings. These values leave out spin–orbit coupling, which hardly changes the ground state's gap. Unless it is said below, a deep level stays put while those edges move, so its depth changes by that edge's shift.", "At a charge of +1, it has 6 Cl at 2.29 to 2.32 Å, where Sb had 6 Cl at 2.38 to 2.41 Å. At a charge of 0, with one unpaired electron and 92% of the atoms' spin on one Mo, it has 6 Cl at 2.31 to 2.37 Å, where Sb had 6 Cl at 2.38 to 2.41 Å. At a charge of −1, with two unpaired electrons and 96% of the atoms' spin on one Mo, it has 6 Cl at 2.36 to 2.43 Å, where Sb had 6 Cl at 2.38 to 2.41 Å.", "By these energies the crystal can't form from Cl₂ and H₂ at 1000 K and 1 bar (−1.20 eV for Cl and −0.71 eV for H), so, of the growths that its competing phases allow, the one that needs the least of those gases is taken, whether or not it is the best. These energies put the crystal 10 meV per atom above its competing phases of other formulas, which is within the functional's error, so it is taken as level with them, which narrows the chemical potentials' range or fixes them.", "At a charge of +1 the defect can capture an electron from the conduction-band bottom, which frees 2.11 eV. The atoms then move, by 3.1 amu^½ Å in mass-weighted distance, and give 0.43 eV to phonons, so the emission peaks at 1.68 eV. Of that relaxation, 0.25 eV is the correction for the cell's size, mostly for the ions' polarisation beyond it. The motion and its forces are only those within the cell. By the forces that set off that motion, the phonons' mean energy is 57 meV, and so the Huang–Rhys factor is 7.5. That makes the band 0.37 eV wide at half its height in the cold, and 0.41 eV at 300 K. The two states' parabolas cross 1.6 eV up, which is the classical barrier to capture without light. Any error in HSE06's gap passes into these energies. Stiff modes rule the phonons' mean energy, so the Huang–Rhys factor is a lower bound. The electron is taken from its band's edge, though by this method it first traps itself in this crystal, by 0.70 eV, which would lower the zero-phonon line by as much. In our tests in GaN, this method's emission peaks were 0.15 to 0.9 eV too low.", "With the Fermi level less than 1.31 eV above the valence-band top, or less than 0.51 eV below the conduction-band bottom, its energy is below zero, so it would form until it had pushed the Fermi level back. When neutral it costs about nothing, so it mixes freely with the host.", "At a charge of −2, where it isn't stable, the last carriers may be the band's own, which only so small a cell holds near the defect. The size correction reaches 2.5 eV, so the energy at a charge of −3 is less sure. By this method, the last electron at a charge of −1 is bound hardly more deeply, if at all, than one that traps itself in the perfect crystal, which gains 0.70 eV with its self-interaction avoided. So it may belong or pass to the host, and that charge may not be stable. Each charge's spin was chosen at a k-point that splits degenerate levels, and in PBEsol unless another came close there, so a higher one may be the true one. Only the nearest neighbours are listed, so longer bonds may be left out. HSE06 often makes so wide a gap too narrow, by a few tenths of an eV or, in the widest, by over 2 eV, so levels may lie further from one edge or both than is given, and one just inside the true gap may be missed. The edges' error also passes into the formation energies of charged states, and of those with a shallow or localised carrier."], "on_the_method": {"known_error": "Twenty donors' levels were 0.15 eV from measured ones on average, but the seven deeper than 0.1 eV were 0.4 off and the worst 1.4; formation energies were 0.5 eV off for Schottky and Frenkel pairs, nearly all in halides, and a like calculation of neutral oxygen vacancies was 0.8 eV off."}}, "run_times": {"this_property": ["Our DFT code, r²SCAN single point (12 atoms, 45 k-points): 7 s on 4 vCPUs (AMD EPYC).", "Our DFT code, r²SCAN single point (12 atoms, 144 k-points): 7 s on 16 vCPUs (AMD EPYC).", "Our DFT code, r²SCAN single point with band energies, 2 runs (12 atoms, 45 k-points): 6 s (bands at 145 k-points) and 8 s (bands at 67 k-points) on 16 vCPUs.", "Our DFT code, r²SCAN single point with band energies, 2 runs (12 atoms): 24 s (45 k-points, bands at 30 k-points) and 31 s (75 k-points, bands at 4 k-points) on 4 vCPUs (Intel Xeon).", "Our DFT code, HSE06 single point with band energies (12 atoms, 45 k-points, bands at 6 k-points): 2.8 min on 16 vCPUs (Intel Xeon).", "Our DFT code, r²SCAN DFPT Γ-point phonons, permittivity and Born charges with their ground state (12 atoms, 60 k-points, further k-points of its own for the field's response): 40 s on 16 vCPUs (AMD EPYC).", "pydefect, finite-size charge corrections, 24 runs: 2 to 3 s each on 4 vCPUs (AMD EPYC), summing to 59 s.", "Its runs, timed or not, include those on the perfect crystal, and any on an element, but not those behind its hull of competing phases."]}}